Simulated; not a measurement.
{"formula": "WCoIr2", "space_group": "Amm2", "property": "magnetocrystalline anisotropy and orbital moments", "method": {"name": "r²SCAN with spin–orbit coupling, in the projected form, by second variation, summed by tetrahedra, without the spins' canting", "program": "dft", "known_error": "On 20 ferromagnetic metals in our tests, given their measured structures and orders, it had the measured easy direction for 16 and the anisotropy constant within a factor of two for 10, but another order can reverse its sign. r²SCAN has no unique form for spins that can tilt. On 60 random magnets with small cells, in the DFT code but with smearing, older PAW data and coarser k-meshes, the spin–orbit part in its multicollinear form, which we trust less, differed from the projected form's by a median of 21%, and had the other sign for 6."}, "notes": ["The anisotropy is for 0 K, and includes the dipolar energy. We haven't tested the orbital moments against measurements.", "An element's sites are numbered as they come in the structure.", "The remaining notes are on the crystal's structure and ground state.", "r²SCAN puts the magnetic metals Cr, Fe and Co too low in energy beside many of their compounds, so one that has been made can seem unstable, most of all where that element is among its competing phases.", "r²SCAN can give a metal moments that are too large, or that the real one lacks, and can choose the wrong order."], "caution": "Some of these results are doubtful; see the notes after them.", "structure": {"cell": {"a": 4.315, "b": 5.438, "c": 9.352}, "sites": [["W", "2a", 0, 0, 0], ["W", "2b", 0.5, 0, 0.3301], ["Co", "4d", 0, 0.2468, 0.2488], ["Ir", "2a", 0, 0, 0.4978], ["Ir", "2b", 0.5, 0, 0.8337], ["Ir", "4e", 0.5, 0.2498, 0.5896]], "relaxed_in": "r²SCAN", "starting_structure": "a calculated one from the Open Quantum Materials Database"}, "values": {"anisotropy_constant_MJ_per_m3": 0.78, "anisotropy_energy_meV_per_magnetic_atom": 0.27, "easy_axis": "b", "hard_axis": "a", "direction_is_clear_of_the_k_point_error": false, "orbital_moments_μB": {"spins along b": {"W1": 0.005, "W2": 0.009, "Co": 0.055, "Ir1": 0.025, "Ir2": 0.001, "Ir3": 0.0}, "spins along c": {"W1": -0.001, "W2": 0.002, "Co": 0.067, "Ir1": 0.019, "Ir2": 0.008, "Ir3": 0.005}}}, "ground_state": {"method": "r²SCAN", "program": "dft", "energy_above_hull_meV_per_atom": 36, "magnetic_order": "antiferromagnetic"}, "notes_on_the_results": {"notes": ["In the calculated order, spins are parallel out to 4.32 Å, and opposed in all of the Co–Co pairs at 4.68 Å and in none at 5.08 Å. The real crystal's pattern can be another.", "Spin–orbit coupling is added to the collinear state by second variation. In r²SCAN the spin moments within atomic spheres are W1 ±0.04, W2 ±0.05, Co ±1.61, Ir1 ±0.07, Ir2 ±0.09, Ir3 ±0.04 μB.", "The easiest direction comes out as b. Spins along c cost 0.266 meV per magnetic atom more, and along a, the hardest, 0.530. The barrier between the first two is K = 0.78 MJ/m³, to within about 0.40 from the k-points and how they are summed. K is too near its error, so which direction is easier isn't settled.", "In meV per magnetic atom, the energy along c less that along b is made of −0.035 from spin–orbit coupling in second variation with smearing, +0.271 from removing the smearing and +0.030 from the dipolar fields between the atoms (without a sample's shape). Half the change in each element's spin–orbit energy is W −0.059, Co +0.134, Ir −0.113. That splits what two elements cause together equally between them, and would add up to the first part if second order were exact. The shares leave out what removing the smearing adds, so they are at best a rough guide to which element causes the anisotropy.", "Orbital moments are means over a site's atoms, projected on orthogonalised (Löwdin) atomic orbitals, in second variation, and positive where parallel to the atom's spin.", "The elements' parts nearly cancel, so second variation may be far off a self-consistent result.", "The dipolar part is summed over the spin density of the run without spin–orbit coupling. It leaves out each atom's field on itself, taking an atom to be all the points that lie nearest to it.", "In its projected form, r²SCAN sees the spin density only along the direction that is being tested, so a tilt of the spins away from that direction has no exchange field. Symmetry lets the spins cant when they lie along some of these directions. The projected form leaves out the energy of that canting, which can exceed the whole anisotropy, and reverse its sign.", "By the DFT code's own check, second variation's spin–orbit part may be off even in sign, through terms of higher order in the coupling or too coarse a k-mesh.", "The finest k-mesh has 5,832 points. The directions' energies are summed on it by tetrahedra, which have no smearing but converge more slowly with the k-mesh. The density, the spin and orbital moments and the elements' shares have a Gaussian smearing of 0.1 eV. The PAW data and the cutoff, of 627 eV, are the defaults of the DFT code."]}, "run_times": {"this_property": ["r²SCAN single point (16 atoms, 216 k-points, spin-polarised): 48 s on 8 vCPUs (Intel Xeon).", "NumPy and SciPy, dipolar sum over the spin density: 6 s on 8 vCPUs (Intel Xeon).", "r²SCAN single point with force-theorem magnetic anisotropy, continued from the converged state, 2 runs (16 atoms, 216 k-points, spin-polarised): 22 min (1,728-point k-mesh for the non-self-consistent bands) and 41 min (5,832-point k-mesh for the non-self-consistent bands) on 8 vCPUs (Intel Xeon).", "Together these used 8.6 vCPU-hours."]}}